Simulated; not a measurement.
{"material": "amorphous SiO₂/largely crystalline HfO₂ with an oxide layer of 75% In and 25% La", "family": "dipole layers between amorphous silica and largely crystalline hafnia", "design": {"dopant": "La", "codopant": "In", "share": 75}, "added_cations_1e14_per_cm2": {"In": 5.44, "La": 1.81}, "method": "Learned potentials made this structure. NEP89 quenched the two films, and PET-MAD relaxed them, and then, with every mass set to 25 u, melted the middle of the stack at 5000 K, held it at 3200 K for 4.5 ps, cooled it to 1400 K in 9 ps and then to 100 K, and relaxed it. r²SCAN at 500 eV (PAW, Γ point, dipole correction) then relaxed it for up to 12 steps, towards 0.12 eV/Å. Atoms tagged 0 stayed where the potentials put them, and those tagged 2 moved as one body. The undoped stacks' and crystalline oxides' values were calculated beforehand in the DFT code, with the same PAW files. A threshold shift is the vacuum step of a blank, which is the same stack with a layer of HfO₂, less this stack's.", "check_against_measurements": "This method missed its check: for six elements, differences between mean shifts were 0.32 V off, where 0.25 was allowed and predicting no change gives 0.44. That supports a large change's direction, and not its size. The other quantities are unchecked. No measured shift was compared for In.", "limits": "There is no silicon channel, gate metal or fixed charge, and the layer was put at the interface by hand. The potentials have no explicit long-range electrostatics. PET-MAD's energies favour large dipoles more than r²SCAN's do, so it probably exaggerates differences between layers. The slab's free faces can set its gap. The melt's height is fixed by an assumed volume for each oxide, which the added thickness mostly repeats.", "note": "This is one small glass. Its step scatters from glass to glass by 0.6 to 1.2 V, depending on the layer, so only the mean of many is a prediction. A state's shares are as the DFT code divides it among the atoms, and another division would give other shares.", "zero_of_the_shifts": "The blank only adds HfO₂ to HfO₂, which should shift nothing, yet its vacuum step lies 0.26 ± 0.05 V from that of the stack with no layer, for an unknown cause. So the zero of these shifts is unsure by about that much, and those from the blank were mostly more negative than the measured ones. This layer's mean shift is negative from the blank and positive from the stack with no layer, so the calculation doesn't show which way it moves a threshold.", "threshold_shift_of_all_cells_V": {"mean": -0.252, "standard_error": 0.069, "cells": 127, "mean_from_the_stack_with_no_layer": 0.016}, "r2SCAN": {"vacuum_step_hafnia_less_silica_eV": -2.19, "slab_gap_eV": 3.408, "highest_filled_state_shares": {"Si": 0.03, "O": 0.96, "Hf": 0.0, "La": 0.0, "In": 0.01}, "lowest_empty_state_shares": {"Si": 0.02, "O": 0.58, "Hf": 0.09, "La": 0.02, "In": 0.29}, "threshold_shift_V": 0.71, "largest_force_left_eV_per_angstrom": 0.087, "dopants": {"In": {"effective_coordination_number": 4.61, "oxygen_bond_angstrom": 2.125, "share_of_its_oxygens_on_Si": 0.5, "share_of_its_oxygens_on_Hf": 0.46}, "La": {"effective_coordination_number": 5.65, "oxygen_bond_angstrom": 2.435, "share_of_its_oxygens_on_Si": 0.5, "share_of_its_oxygens_on_Hf": 0.43}}, "Si_O_Si_bridges": 41, "oxygens_on_one_Si": 14, "O_O_bonds": 0}, "structure_from_the_learned_potentials": {"cell_angstrom": [10.5, 10.5, 29.0], "elements": "Si O Si O O O O O O Si O O Si O O O Si O O O Si O O O Si O O O O O Si O Si Si Si Si Si Si O O O O O Si Si O O O Si O O Si O Si Si O O Si O Si O O O O Si O O O O O Si O O Hf O O O O O O O O Hf Hf O Hf O O Hf O O O O O O O O O Hf Hf Hf Hf Hf Hf Hf O Hf O O O O O Hf Hf Hf Hf O O O Hf O O O Hf O O O Hf O O O O O Hf Hf O O O O Hf O Hf O O O O O O La In O O La In In O O O O In In In O O", "tags": "00101001100001000111111100000101000011100011011011010110011001000110111021122122111211212121211222121211122111121121221122221122221212211212122111111111111111111111", "positions_angstrom": [[4.132, 8.754, 5.804], [2.688, 8.373, 5.103], [1.12, 10.385, 11.362], [7.721, 10.191, 6.166], [8.842, 8.977, 12.435], [3.812, 10.216, 6.412], [1.936, 1.716, 5.923], [4.613, 1.9, 10.068], [4.214, 9.036, 11.972], [5.612, 3.394, 6.516], [0.353, 2.418, 8.013], [10.269, 0.332, 6.519], [8.254, 7.881, 8.34], [9.485, 2.612, 10.191], [8.756, 3.938, 7.775], [3.432, 5.638, 8.223], [9.342, 2.672, 8.606], [0.156, 9.303, 10.604], [2.321, 7.186, 11.984], [7.077, 3.078, 10.191], [3.808, 7.582, 11.404], [4.987, 4.351, 10.764], [0.215, 1.084, 12.006], [1.363, 6.214, 9.755], [0.407, 1.832, 6.474], [3.043, 1.366, 8.192], [9.001, 9.326, 8.323], [4.945, 4.82, 6.093], [0.233, 7.231, 5.424], [10.247, 6.986, 11.707], [9.237, 6.753, 5.862], [3.559, 7.707, 9.794], [8.638, 3.799, 6.148], [2.546, 6.866, 8.848], [3.883, 5.871, 6.668], [1.753, 7.31, 5.95], [1.157, 6.229, 11.366], [3.809, 4.114, 14.916], [2.352, 0.327, 10.437], [9.83, 2.774, 5.647], [2.514, 5.866, 5.772], [5.71, 3.415, 8.12], [7.716, 0.435, 15.154], [0.717, 3.362, 15.637], [7.04, 8.724, 5.946], [4.074, 4.403, 13.34], [2.426, 3.228, 18.29], [8.46, 1.379, 8.128], [5.53, 3.2, 9.753], [7.748, 1.557, 12.186], [4.424, 7.41, 6.692], [9.441, 8.289, 11.113], [5.634, 8.903, 5.142], [5.21, 4.97, 12.275], [8.196, 2.788, 11.289], [9.16, 6.843, 7.485], [8.917, 5.226, 5.435], [3.009, 1.678, 9.774], [8.395, 7.672, 9.969], [3.354, 1.25, 6.624], [6.888, 8.104, 7.468], [1.219, 4.912, 12.226], [7.098, 3.296, 5.851], [4.581, 2.198, 6.112], [8.854, 0.055, 7.278], [3.116, 8.305, 14.269], [9.055, 3.887, 12.102], [1.863, 7.658, 7.569], [6.645, 4.757, 12.936], [4.889, 6.542, 11.957], [3.358, 9.544, 13.256], [8.114, 7.74, 5.2], [9.116, 1.512, 23.843], [6.605, 1.652, 18.764], [8.107, 5.043, 20.28], [6.307, 1.51, 23.893], [9.117, 5.015, 23.841], [7.984, 8.502, 20.216], [1.377, 3.261, 22.082], [3.872, 8.511, 23.844], [5.218, 8.661, 19.638], [10.397, 1.589, 19.648], [1.376, 8.504, 18.397], [10.411, 10.259, 23.47], [0.426, 4.676, 16.67], [3.898, 3.113, 19.778], [3.867, 1.517, 23.839], [5.39, 6.293, 18.385], [7.744, 1.512, 22.37], [4.05, 5.49, 15.856], [3.908, 6.76, 21.884], [2.665, 1.478, 20.16], [9.123, 8.513, 23.844], [5.214, 1.511, 20.256], [1.583, 8.135, 16.4], [3.864, 5.015, 23.845], [6.306, 5.01, 23.895], [3.902, 3.268, 21.884], [9.183, 10.183, 16.311], [5.161, 6.761, 23.47], [9.285, 6.257, 16.524], [2.496, 5.012, 22.368], [9.13, 3.3, 19.776], [9.174, 6.813, 19.775], [4.094, 6.921, 19.752], [6.627, 3.262, 22.081], [10.414, 6.761, 23.466], [10.334, 10.259, 14.711], [9.126, 8.264, 16.144], [0.011, 10.171, 17.96], [7.955, 1.445, 20.297], [9.153, 3.26, 21.887], [1.533, 5.09, 18.392], [1.373, 1.382, 18.34], [7.744, 5.012, 22.37], [4.079, 10.336, 19.672], [9.156, 10.26, 21.886], [1.057, 5.012, 23.892], [7.672, 5.118, 15.977], [9.223, 10.192, 19.725], [1.057, 1.51, 23.897], [6.313, 8.513, 23.896], [6.63, 10.26, 22.078], [5.156, 3.262, 23.468], [0.103, 6.702, 18.206], [5.415, 3.38, 18.509], [6.632, 6.763, 22.084], [5.164, 10.26, 23.468], [1.38, 10.262, 22.082], [3.907, 10.258, 21.887], [5.138, 0.515, 17.949], [9.157, 6.763, 21.884], [8.051, 2.947, 18.166], [2.499, 8.513, 22.37], [2.493, 1.512, 22.371], [3.046, 5.023, 20.128], [2.573, 10.231, 18.23], [1.383, 6.763, 22.076], [9.721, 6.211, 14.582], [10.407, 3.26, 23.47], [7.829, 10.327, 18.13], [7.748, 8.512, 22.371], [1.063, 8.51, 23.893], [2.727, 8.52, 20.17], [10.093, 3.271, 14.507], [2.149, 2.902, 10.305], [10.467, 8.549, 19.909], [1.797, 9.732, 12.705], [5.424, 0.602, 15.565], [8.471, 4.64, 13.936], [2.268, 3.576, 15.107], [5.346, 8.666, 16.424], [0.57, 8.091, 14.194], [0.637, 3.103, 11.67], [8.962, 0.402, 13.271], [0.644, 2.037, 16.608], [2.721, 6.806, 18.247], [4.948, 3.148, 15.61], [0.148, 4.638, 19.679], [6.554, 8.282, 18.072], [3.634, 7.55, 16.11], [5.873, 4.746, 16.964], [8.048, 6.852, 18.105], [3.98, 0.328, 13.94]]}, "structure_after_r2SCAN": {"cell_angstrom": [10.5, 10.5, 29.0], "elements": "Si O Si O O O O O O Si O O Si O O O Si O O O Si O O O Si O O O O O Si O Si Si Si Si Si Si O O O O O Si Si O O O Si O O Si O Si Si O O Si O Si O O O O Si O O O O O Si O O Hf O O O O O O O O Hf Hf O Hf O O Hf O O O O O O O O O Hf Hf Hf Hf Hf Hf Hf O Hf O O O O O Hf Hf Hf Hf O O O Hf O O O Hf O O O Hf O O O O O Hf Hf O O O O Hf O Hf O O O O O O La In O O La In In O O O O In In In O O", "tags": "00101001100001000111111100000101000011100011011011010110011001000110111021122122111211212121211222121211122111121121221122221122221212211212122111111111111111111111", "positions_angstrom": [[4.132, 8.754, 5.804], [2.688, 8.373, 5.103], [1.081, 10.431, 11.328], [7.721, 10.191, 6.166], [8.822, 9.054, 12.413], [3.812, 10.216, 6.412], [1.936, 1.716, 5.923], [4.61, 1.912, 10.073], [4.189, 9.033, 11.997], [5.612, 3.394, 6.516], [0.353, 2.418, 8.013], [10.269, 0.332, 6.519], [8.254, 7.881, 8.34], [9.472, 2.63, 10.193], [8.756, 3.938, 7.775], [3.432, 5.638, 8.223], [9.342, 2.672, 8.606], [0.104, 9.379, 10.555], [2.32, 7.189, 11.99], [7.06, 3.114, 10.184], [3.804, 7.578, 11.41], [4.953, 4.374, 10.738], [0.214, 1.137, 12.009], [1.348, 6.241, 9.756], [0.407, 1.832, 6.474], [3.043, 1.366, 8.192], [9.001, 9.326, 8.323], [4.945, 4.82, 6.093], [0.233, 7.231, 5.424], [10.256, 7.076, 11.709], [9.237, 6.753, 5.862], [3.568, 7.695, 9.801], [8.638, 3.799, 6.148], [2.546, 6.866, 8.848], [3.883, 5.871, 6.668], [1.753, 7.31, 5.95], [1.137, 6.268, 11.362], [3.72, 4.071, 14.872], [2.338, 0.366, 10.44], [9.83, 2.774, 5.647], [2.514, 5.866, 5.772], [5.71, 3.415, 8.12], [7.626, 0.425, 15.126], [0.63, 3.304, 15.581], [7.04, 8.724, 5.946], [4.008, 4.366, 13.302], [2.302, 3.16, 18.25], [8.46, 1.379, 8.128], [5.515, 3.217, 9.742], [7.761, 1.72, 12.262], [4.424, 7.41, 6.692], [9.415, 8.351, 11.09], [5.634, 8.903, 5.142], [5.158, 4.95, 12.262], [8.189, 2.895, 11.279], [9.16, 6.843, 7.485], [8.917, 5.226, 5.435], [3.008, 1.704, 9.764], [8.379, 7.683, 9.974], [3.354, 1.25, 6.624], [6.888, 8.104, 7.468], [1.176, 4.952, 12.224], [7.098, 3.296, 5.851], [4.581, 2.198, 6.112], [8.854, 0.055, 7.278], [3.014, 8.371, 14.286], [9.048, 4.043, 12.02], [1.863, 7.658, 7.569], [6.58, 4.687, 12.93], [4.877, 6.542, 11.994], [3.27, 9.564, 13.227], [8.114, 7.74, 5.2], [8.978, 1.44, 23.798], [6.453, 1.594, 18.724], [7.961, 4.979, 20.233], [6.168, 1.438, 23.848], [8.978, 4.942, 23.796], [7.833, 8.437, 20.178], [1.238, 3.189, 22.036], [3.734, 8.439, 23.799], [5.066, 8.601, 19.584], [10.248, 1.524, 19.593], [1.237, 8.435, 18.349], [10.273, 10.187, 23.425], [0.343, 4.616, 16.611], [3.752, 3.05, 19.731], [3.729, 1.445, 23.794], [5.266, 6.224, 18.354], [7.606, 1.44, 22.325], [3.951, 5.446, 15.804], [3.77, 6.688, 21.839], [2.518, 1.405, 20.114], [8.984, 8.441, 23.799], [5.069, 1.441, 20.215], [1.44, 8.024, 16.372], [3.726, 4.942, 23.8], [6.168, 4.938, 23.849], [3.763, 3.196, 21.839], [9.073, 10.141, 16.266], [5.023, 6.689, 23.425], [9.188, 6.228, 16.468], [2.357, 4.94, 22.323], [8.986, 3.23, 19.73], [9.019, 6.753, 19.724], [3.956, 6.848, 19.704], [6.489, 3.19, 22.036], [10.275, 6.689, 23.42], [10.27, 10.26, 14.716], [9.018, 8.229, 16.092], [-0.12, 10.114, 17.925], [7.803, 1.382, 20.253], [9.015, 3.188, 21.842], [1.405, 5.018, 18.342], [1.239, 1.318, 18.296], [7.605, 4.94, 22.325], [3.934, 10.272, 19.614], [9.018, 10.188, 21.841], [0.919, 4.94, 23.846], [7.588, 5.074, 15.946], [9.084, 10.134, 19.674], [0.918, 1.438, 23.852], [6.175, 8.441, 23.85], [6.492, 10.188, 22.033], [5.018, 3.19, 23.423], [-0.028, 6.618, 18.19], [5.281, 3.336, 18.492], [6.494, 6.691, 22.038], [5.026, 10.188, 23.423], [1.242, 10.19, 22.037], [3.768, 10.186, 21.842], [4.996, 0.458, 17.904], [9.018, 6.691, 21.839], [7.909, 2.879, 18.117], [2.361, 8.44, 22.325], [2.354, 1.44, 22.326], [2.902, 4.958, 20.089], [2.432, 10.161, 18.177], [1.244, 6.691, 22.031], [9.651, 6.174, 14.548], [10.269, 3.188, 23.425], [7.691, 10.258, 18.092], [7.61, 8.44, 22.326], [0.925, 8.438, 23.848], [2.581, 8.444, 20.126], [9.989, 3.195, 14.463], [2.153, 2.942, 10.276], [10.312, 8.487, 19.855], [1.724, 9.722, 12.654], [5.328, 0.56, 15.488], [8.41, 4.601, 13.902], [2.174, 3.531, 15.039], [5.232, 8.609, 16.377], [0.471, 8.086, 14.127], [0.635, 3.148, 11.622], [8.961, 0.485, 13.26], [0.563, 1.983, 16.556], [2.598, 6.738, 18.204], [4.841, 3.099, 15.587], [0.016, 4.522, 19.608], [6.421, 8.24, 18.028], [3.517, 7.494, 16.069], [5.783, 4.685, 16.932], [7.926, 6.822, 18.05], [3.857, 0.384, 13.877]]}, "run_times": ["melt and quench of 2 cells with the learned potential PET-MAD, 64 runs (164 atoms): 2,007 to 5,425 s each on 4 vCPUs (AMD EPYC, Intel Xeon).", "r²SCAN relaxation, 127 runs (164 atoms): 134 to 1,088 s each on 16 vCPUs (AMD EPYC, Intel Xeon).", "HSE06 single point, 4 runs (164 atoms): 428 to 749 s each on 16 vCPUs (AMD EPYC)."]}